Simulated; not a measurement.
{"formula": "NaBiO2", "space_group": "C2/c", "property": "band gap", "method": {"name": "HSE06, without phonons or spin–orbit coupling, but for the values that name the coupling", "program": "dft", "known_error": "In our tests on 150 semiconductors to which it gave 1 to 4 eV, HSE06 missed the measured gap by 0.3 eV on average, and was up to about 1 eV too narrow in ionic ones."}, "notes": ["The change that spin–orbit coupling makes to the gap is from HSE06 made self-consistent with it.", "Coordinates of k are in the reciprocal axes of the conventional cell."], "structure": {"cell": {"a": 7.374, "b": 7.223, "c": 5.883, "beta": 127.64}, "sites": [["Na", "4e", 0, 0.1275, 0.25], ["Bi", "4e", 0, 0.6182, 0.25], ["O", "8f", 0.2114, 0.4237, 0.249]], "relaxed_in": "r²SCAN", "starting_structure": "a measured one from the Crystallography Open Database"}, "values": {"band_gap_eV": 2.0, "gap_type": "direct", "valence_top_at": "zone-boundary point k = (0, 1, 0)", "conduction_bottom_at": "zone-boundary point k = (0, 1, 0)", "least_direct_gap_eV": 2.0, "band_gap_with_spin_orbit_eV": 2.04, "least_direct_gap_with_spin_orbit_eV": 2.04}, "ground_state": {"method": "r²SCAN", "program": "dft", "energy_above_hull_meV_per_atom": 0, "band_gap_eV": 1.53, "band_gap_with_spin_orbit_eV": 1.55, "magnetic_order": "none"}, "run_times": {"this_property": ["HSE06 single point with band energies (8 atoms, 75 k-points, bands at 2 k-points): 13 s on 16 vCPUs (AMD EPYC).", "HSE06 single point (8 atoms, 32 k-points): 8 s on 16 vCPUs (AMD EPYC).", "HSE06+SOC single point (8 atoms, 32 k-points): 23 s on 16 vCPUs (AMD EPYC).", "Together these used 12 vCPU-minutes."]}}